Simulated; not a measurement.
{"formula": "La4ON2", "space_group": "R-3m", "property": "relaxed structure and formation energy", "method": {"name": "r²SCAN+rVV10", "program": "dft", "known_error": "On layered crystals in our tests, it missed measured formation enthalpies by 0.08 eV per atom and volumes by 1.9% on average. Its competing phases and elements may have used any of our builds. Put on one zero, their energies agreed within 0.13 meV per atom in nine of ten, but about one magnetic run in fifty ended in another state."}, "notes": ["A learned potential took the relaxation's first steps, and DFT finished it. No distortion of lower symmetry was looked for, except any that an order of spins or orbitals brings, so the crystal may be unstable against one.", "The hull is built from a list of measured and predicted phases of these elements, in the same method. Most of those were relaxed by a learned potential and then loosely by DFT, which in a few left the potential's cell as it was.", "The states at the Fermi level are averaged over about 0.1 eV.", "A label such as La1 counts that element's sites, in the structure's order.", "The formation energy is relative to double hcp La, O₂ molecules and N₂ molecules.", "Our list of phases has no other structure of this formula, so none was compared."], "caution": "Some of these results are doubtful; see the notes after them.", "values": {"formation_energy_eV_per_atom": -1.835, "energy_above_hull_meV_per_atom": 32, "cohesive_energy_eV_per_atom": 6.03, "band_gap_eV": 0.0, "states_at_fermi_level_per_eV_per_atom": 0.37, "unenhanced_sommerfeld_coefficient_mJ_per_K2_per_mol_of_atoms": 0.87, "density_g_per_cm3": 6.72, "volume_Å3_per_atom": 21.17, "magnetic_order": "ferromagnetic", "kind_of_order_is_decided_in_this_method": false, "net_moment_μB_per_formula_unit": 0.85, "dimensions_of_bonding": 2, "is_polar": false, "nearest_neighbours_Å": {"La–N": 2.56, "La–O": 2.63}, "neighbours": {"La1": "3 N at 2.57 Å and 9 La (3 at 3.59 and 6 at 3.67 Å)", "La2": "3 N at 2.56 Å and 3 O at 2.63 Å [LaN₃O₃ octahedron]", "O": "6 La at 2.63 Å", "N": "6 La (3 at 2.56 and 3 at 2.57 Å)"}, "lowest_mixture_of_other_formulas": [{"formula": "La3ON2", "space_group": "Immm", "share_of_atoms": 0.857, "formation_energy_eV_per_atom": -2.178, "structure_is_from": "Alexandria"}, {"formula": "La", "share_of_atoms": 0.143}], "energy_above_that_mixture_meV_per_atom": 32}, "structure": {"cell": {"a": 3.672, "c": 38.075}, "sites": [["La", "6c", 0, 0, 0.1167], ["La", "6c", 0, 0, 0.2926], ["O", "3a", 0, 0, 0], ["N", "6c", 0, 0, 0.4119]], "relaxed_in": "r²SCAN+rVV10", "before_relaxation": {"source": "a calculated one from the Alexandria database", "space_group": "R-3m", "cell": {"a": 3.677, "c": 38.324}, "sites": [["La", "6c", 0, 0, 0.1163], ["La", "6c", 0, 0, 0.2925], ["O", "3a", 0, 0, 0], ["N", "6c", 0, 0, 0.4129]]}}, "notes_on_the_results": {"notes": ["In a separate calculation of its elastic constants at 0 K, a strain lowered the structure's energy, so it came out mechanically unstable. These values are for it undistorted.", "Through its 3 N, La1 shares edges with 3 La, and corners with 9 La (La–N–La 91 to 180°). Through its 3 O and 3 N, La2 shares edges with 12 La, and corners with 6 La (La–N/O–La 180°).", "The strongest bonds, judged by their lengths, form layers, and the shortest contact between those is La–La at 4.36 Å.", "The relaxed crystal is itself among the listed phases, one from Alexandria.", "The magnetic order is undecided, since a rougher run with opposed spins, which are slight within the atomic spheres, ended near or below parallel spins and wasn't followed up. DFT often gives a metal weak moments that the real one lacks, so this one's may not be real."]}, "run_times": {"relaxation_and_ground_state": ["The learned potential PET-MAD, first guess at the structure, which DFT may not use (7 atoms): 11 s on 4 vCPUs (Intel Xeon).", "r²SCAN+rVV10 single point, 9 runs (7 atoms): from 7 s (256 k-points, light settings) to 22 s (300 k-points, spin-polarised, light settings) on 4 vCPUs (AMD EPYC), summing to 2.2 min.", "r²SCAN+rVV10 single point, 4 runs (spin-polarised): from 9 s (14 atoms, 121 k-points, light settings) to 18 s (14 atoms, 196 k-points, light settings) on 16 vCPUs (AMD EPYC), summing to 54 s.", "r²SCAN+rVV10 relaxation, 2 runs (7 atoms, 256 k-points, 6 steps): 7 s and 14 s (spin-polarised) on 16 vCPUs (AMD EPYC).", "r²SCAN+rVV10 single point with band energies (7 atoms, 675 k-points, bands at 160 k-points, spin-polarised): 16 s on 16 vCPUs (AMD EPYC).", "Together these used 34 vCPU-minutes."]}}